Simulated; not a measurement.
{"formula": "CaPt6B2", "space_group": "P6/mmm", "property": "relaxed structure and formation energy", "method": {"name": "r²SCAN", "program": "our DFT code", "known_error": "On alloys and other crystals with few anions or none in our tests, it missed measured formation enthalpies by 0.05 eV per atom and volumes by 1.5% on average. Its competing phases and elements may have used any of our builds. Put on one zero, their energies agreed within 0.13 meV per atom in nine of ten, but about one magnetic run in fifty ended in another state."}, "notes": ["A learned potential took the relaxation's first steps, and DFT finished it. No distortion of lower symmetry was looked for, except any that an order of spins or orbitals brings, so the crystal may be unstable against one.", "The values with spin–orbit coupling rest on a further run, with no atom moved. All the others leave it out. In our tests on six compounds, our DFT code and VASP differed by 0.01 eV per atom on average in the coupling's effect on the formation energy.", "The hull is built from a list of measured and predicted phases of these elements, in the same method. Most of those were relaxed by a learned potential and then loosely by DFT, which in a few left the potential's cell as it was.", "In our tests the cohesive energies of 22 transition metals missed by 0.4 eV per atom on average, and a compound carries its elements' errors in proportion.", "The states at the Fermi level are averaged over about 0.1 eV.", "The formation energy is relative to fcc Ca, fcc Pt and α-rhombohedral B.", "Our list of phases has no other structure of this formula, so none was compared."], "structure": {"cell": {"a": 5.568, "c": 5.478}, "sites": [["Ca", "1a", 0, 0, 0], ["Pt", "6i", 0.5, 0, 0.2444], ["B", "2d", "1/3", "2/3", 0.5]], "relaxed_in": "r²SCAN", "before_relaxation": {"source": "a guess, made by putting other elements into another crystal's structure, and relaxing or resizing it with learned potentials", "space_group": "P6/mmm", "cell": {"a": 5.58, "c": 5.464}, "sites": [["Ca", "1a", 0, 0, 0], ["Pt", "6i", 0.5, 0, 0.2442], ["B", "2d", "1/3", "2/3", 0.5]]}}, "values": {"formation_energy_eV_per_atom": -0.642, "energy_above_hull_meV_per_atom": 0, "cohesive_energy_eV_per_atom": 6.04, "band_gap_eV": 0.0, "states_at_fermi_level_per_eV_per_atom": 0.28, "unenhanced_sommerfeld_coefficient_mJ_per_K2_per_mol_of_atoms": 0.65, "density_g_per_cm3": 13.91, "volume_Å3_per_atom": 16.34, "magnetic_order": "none", "formation_energy_with_spin_orbit_eV_per_atom": -0.605, "band_gap_with_spin_orbit_eV": 0.0, "states_at_fermi_level_with_spin_orbit_per_eV_per_atom": 0.28, "dimensions_of_bonding": 3, "is_polar": false, "nearest_neighbours_Å": {"Pt–B": 2.13, "Ca–Pt": 3.09}, "neighbours": {"Ca": "12 Pt at 3.09 Å", "Pt": "2 B at 2.13 Å (98° apart), 6 Pt (1 at 2.68, 4 at 2.78 and 1 at 2.80 Å) and 2 Ca at 3.09 Å", "B": "6 Pt at 2.13 Å [BPt₆ trigonal prism]"}, "lowest_mixture_of_other_formulas": [{"formula": "Ca2Pt12B5", "space_group": "Pmm2", "share_of_atoms": 0.812, "formation_energy_eV_per_atom": -0.612, "structure_is_from": "our own calculations"}, {"formula": "CaPt5", "space_group": "P6/mmm", "share_of_atoms": 0.154, "formation_energy_eV_per_atom": -0.589, "structure_is_from": "the Materials Project"}, {"formula": "Pt3B", "space_group": "P222_1", "share_of_atoms": 0.034, "formation_energy_eV_per_atom": -0.238, "structure_is_by_analogy": true}], "energy_above_that_mixture_meV_per_atom": -46}, "notes_on_the_results": {"notes": ["The relaxed crystal is itself among the listed phases, one built by analogy with a form of LaPt₆B₂.", "No lower state came from starting with parallel spins.", "Its electrons could fill whole bands, but these overlap the next by at least 1.82 eV."]}, "run_times": {"relaxation_and_ground_state": ["The learned potential PET-MAD, first guess at the structure, which DFT may not use (9 atoms): 8 s on 4 vCPUs (AMD EPYC).", "Our DFT code, r²SCAN single point, 5 runs (9 atoms): from 7 s (80 k-points, spin-polarised) to 18 s (9×9×9 k-mesh) on 4 vCPUs (Intel Xeon), summing to 69 s.", "Our DFT code, r²SCAN relaxation (9 atoms, 7×7×7 k-mesh, 5 steps): 20 s on 4 vCPUs (Intel Xeon).", "Our DFT code, r²SCAN relaxation (9 atoms, 9×9×9 k-mesh, 4 steps): 13 s on 16 vCPUs (Intel Xeon).", "Our DFT code, r²SCAN single point with band energies (9 atoms, 7×7×7 k-mesh, bands at 133 k-points): 21 s on 4 vCPUs (Intel Xeon).", "Our DFT code, r²SCAN single point with density of states (9 atoms, 162 k-points, 1,296-point k-mesh for the density of states): 21 s on 4 vCPUs (Intel Xeon).", "Our DFT code, r²SCAN+SOC single point with density of states (9 atoms, 162 k-points, 1,296-point k-mesh for the density of states): 22 s on 16 vCPUs (Intel Xeon).", "Together these used 19 vCPU-minutes."]}}